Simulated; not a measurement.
{"formula": "V6MnFe", "space_group": "P4/mmm", "property": "relaxed structure and formation energy", "method": {"name": "r²SCAN", "program": "dft", "known_error": "On magnetic metals in our tests, it missed measured formation enthalpies by 0.08 eV per atom and volumes by 2% on average. Its competing phases and elements may have used any of our builds. Put on one zero, their energies agreed within 0.13 meV per atom in nine of ten, but about one magnetic run in fifty ended in another state."}, "notes": ["A learned potential took the relaxation's first steps, and DFT finished it. No distortion of lower symmetry was looked for, except any that an order of spins or orbitals brings, so the crystal may be unstable against one.", "The hull is built from a list of measured and predicted phases of these elements, in the same method. Most of those were relaxed by a learned potential and then loosely by DFT, which in a few left the potential's cell as it was.", "In our tests the cohesive energies of 22 transition metals missed by 0.4 eV per atom on average, and a compound carries its elements' errors in proportion.", "The states at the Fermi level are averaged over about 0.1 eV.", "A label such as V1 counts that element's sites, in the structure's order.", "The formation energy is relative to bcc V, antiferromagnetic δ-Mn (lower in r²SCAN than its usual form) and ferromagnetic bcc Fe.", "r²SCAN puts the magnetic metals Cr, Fe and Co too low in energy beside many of their compounds, so one that has been made can seem unstable, most of all where that element is among its competing phases. In our tests, the formation energies of CoSb, Co₂P, Zr₂Co, HfCo₂, FeGe, FeSi and Cr₃Si lay about 0.1 to 0.2 eV per atom above measured ones, but those of Pt's alloys with Cr or Fe (CrPt₃, FePt, FePt₃ and Fe₃Pt) lay about as far below.", "r²SCAN can give a metal moments that are too large, or that the real one lacks, and can choose the wrong order."], "values": {"formation_energy_eV_per_atom": -0.069, "energy_above_hull_meV_per_atom": 32, "cohesive_energy_eV_per_atom": 4.56, "band_gap_eV": 0.0, "states_at_fermi_level_per_eV_per_atom": 0.78, "unenhanced_sommerfeld_coefficient_mJ_per_K2_per_mol_of_atoms": 1.85, "density_g_per_cm3": 6.8, "volume_Å3_per_atom": 12.71, "magnetic_order": "ferrimagnetic", "kind_of_order_is_decided_in_this_method": true, "net_moment_μB_per_formula_unit": 2.12, "dimensions_of_bonding": 3, "is_polar": false, "nearest_neighbours_Å": {"V–Mn": 2.54, "V–V": 2.54, "V–Fe": 2.55}, "neighbours": {"V1": "8 V at 2.55 Å, 4 Fe at 2.94 Å and 2 Mn at 2.94 Å", "V2": "8 V at 2.54 Å, 4 Mn at 2.94 Å and 2 Fe at 2.94 Å", "V3": "10 V (4 at 2.54 to 2.55 and 6 at 2.93 to 2.95 Å), 2 Mn at 2.54 Å and 2 Fe at 2.55 Å", "Mn": "14 V (8 at 2.54 and 6 at 2.94 Å)", "Fe": "14 V (8 at 2.55 and 6 at 2.94 Å)"}, "lowest_mixture_of_other_formulas": [{"formula": "V3Fe", "space_group": "P4/mmm", "share_of_atoms": 0.429, "formation_energy_eV_per_atom": -0.085, "structure_is_by_analogy": true}, {"formula": "V17Fe", "space_group": "Cmmm", "share_of_atoms": 0.321, "formation_energy_eV_per_atom": -0.027, "structure_is_from": "our own calculations"}, {"formula": "VMn", "space_group": "Pm-3m", "share_of_atoms": 0.25, "formation_energy_eV_per_atom": -0.224, "structure_is_from": "the Materials Project"}], "energy_above_that_mixture_meV_per_atom": 32}, "structure": {"cell": {"a": 4.157, "c": 5.88}, "sites": [["V", "1a", 0, 0, 0], ["V", "1d", 0.5, 0.5, 0.5], ["V", "4i", 0, 0.5, 0.2506], ["Mn", "1b", 0, 0, 0.5], ["Fe", "1c", 0.5, 0.5, 0]], "relaxed_in": "r²SCAN", "before_relaxation": {"source": "a calculated one from the Open Quantum Materials Database", "space_group": "P4/mmm", "cell": {"a": 4.109, "c": 5.812}, "sites": [["V", "1a", 0, 0, 0], ["V", "1d", 0.5, 0.5, 0.5], ["V", "4i", 0, 0.5, 0.2505], ["Mn", "1b", 0, 0, 0.5], ["Fe", "1c", 0.5, 0.5, 0]]}}, "notes_on_the_results": {"notes": ["Another structure of this formula, one built by analogy with a form of V₆FeNi, in space group Pm-3, lies 8 meV per atom above the crystal.", "The relaxed crystal is itself among the listed phases, one from OQMD."]}, "run_times": {"relaxation_and_ground_state": ["The learned potential PET-OMat, first guess at the structure, which DFT may not use (8 atoms): 9 s on 4 vCPUs (AMD EPYC).", "r²SCAN single point, 2 runs (8 atoms, spin-polarised): 24 s (96 k-points) and 42 s (392 k-points, light settings) on 4 vCPUs (AMD EPYC).", "r²SCAN relaxation, 5 runs (spin-polarised): from 14 s (8 atoms, 360 k-points, 7 steps) to 39 s (16 atoms, 200 k-points, 7 steps) on 16 vCPUs (AMD EPYC), summing to 1.9 min.", "r²SCAN relaxation (8 atoms, 392 k-points, 5 steps): 16 s on 4 vCPUs (AMD EPYC).", "r²SCAN single point, 65 runs (8 atoms): from 10 s (490 k-points, light settings) to 70 s (490 k-points, spin-polarised, light settings) on 4 vCPUs (AMD EPYC), summing to 33 min.", "r²SCAN single point, 11 runs (16 atoms, spin-polarised): from 17 s (250 k-points, light settings) to 27 s (432 k-points) on 16 vCPUs (AMD EPYC), summing to 4.1 min.", "r²SCAN relaxation (16 atoms, 200 k-points, spin-polarised, 7 steps): 2.8 min on 16 vCPUs (AMD EPYC).", "r²SCAN single point with band energies (8 atoms, 864 k-points, bands at 207 k-points, spin-polarised): 14 s on 16 vCPUs (AMD EPYC).", "Together these used 4.7 vCPU-hours."]}}